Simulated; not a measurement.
{"formula": "Ba3Lu4O9", "space_group": "R3", "property": "relaxed structure and formation energy", "method": {"name": "r²SCAN", "program": "dft", "known_error": "On oxides and halides in our tests, it missed measured formation enthalpies by 0.07 eV per atom and volumes by 1% on average. Its competing phases and elements may have used one too. Put on one zero, their energies agreed within 0.13 meV per atom in nine of ten, but about one magnetic run in fifty ended in another state."}, "notes": ["A learned potential took the relaxation's first steps, and DFT finished it. No distortion of lower symmetry was looked for, except any that an order of spins or orbitals brings, so the crystal may be unstable against one.", "The hull is built from a list of measured and predicted phases of these elements, in the same method. Most of those were relaxed by a learned potential and then loosely by DFT, which in a few left the potential's cell as it was.", "A label such as Ba1 counts that element's sites, in the structure's order.", "The formation energy is relative to bcc Ba, hcp Lu (ferromagnetic in r²SCAN, unlike the real metal; the moments lower that metal by about 25 meV per Lu atom) and O₂ molecules.", "Our list of phases has no other structure of this formula, so none was compared.", "The gap in r²SCAN is typically 20 to 30% too narrow, by our tests."], "structure": {"cell": {"a": 5.999, "c": 24.866}, "sites": [["Ba", "3a", 0, 0, 0], ["Ba", "3a", 0, 0, 0.1617], ["Ba", "3a", 0, 0, 0.5829], ["Lu", "3a", 0, 0, 0.2987], ["Lu", "3a", 0, 0, 0.4233], ["Lu", "3a", 0, 0, 0.7373], ["Lu", "3a", 0, 0, 0.8623], ["O", "9b", 0.0009, 0.5412, 0.5808], ["O", "9b", 0.0137, 0.443, 0.0247], ["O", "9b", 0.1134, 0.7646, 0.4683]], "relaxed_in": "r²SCAN", "before_relaxation": {"source": "a calculated one from the Materials Project", "space_group": "R3", "cell": {"a": 5.977, "c": 24.718}, "sites": [["Ba", "3a", 0, 0, 0], ["Ba", "3a", 0, 0, 0.1607], ["Ba", "3a", 0, 0, 0.5803], ["Lu", "3a", 0, 0, 0.2984], ["Lu", "3a", 0, 0, 0.4229], ["Lu", "3a", 0, 0, 0.7374], ["Lu", "3a", 0, 0, 0.8621], ["O", "9b", 0, 0.524, 0.5804], ["O", "9b", 0.0138, 0.4521, 0.0247], ["O", "9b", 0.1243, 0.777, 0.4688]]}}, "values": {"formation_energy_eV_per_atom": -3.486, "energy_above_hull_meV_per_atom": 0, "cohesive_energy_eV_per_atom": 6.55, "band_gap_eV": 3.95, "gap_is_direct": true, "least_direct_gap_eV": 3.95, "density_g_per_cm3": 8.07, "volume_Å3_per_atom": 16.15, "magnetic_order": "none", "dimensions_of_bonding": 3, "is_polar": true, "nearest_neighbours_Å": {"Lu–O": 2.16, "Ba–O": 2.69}, "neighbours": {"Ba1": "6 O (3 at 2.69 and 3 at 2.76 Å) [3 more O at 3.44 Å]", "Ba2": "9 O (3 at 2.72, 3 at 2.76 and 3 at 3.43 Å) and 1 Lu at 3.41 Å", "Ba3": "12 O (3 at 2.76 and 9 at 3.24 to 3.40 Å) [distorted BaO₁₂ cuboctahedron]", "Lu1 and Lu4": "6 O at 2.17 to 2.26 Å [LuO₆ octahedron, angles 81 to 107°]", "Lu2 and Lu3": "6 O at 2.16 to 2.35 Å", "O1": "2 Lu at 2.17 Å (167° apart) and 4 Ba (3 at 2.76 and 1 at 3.24 Å)", "O2": "3 Lu (1 at 2.17, 1 at 2.25 and 1 at 2.35 Å) and 2 Ba at 2.69 and 3.27 Å", "O3": "3 Lu (1 at 2.16, 1 at 2.26 and 1 at 2.33 Å) and 3 Ba (1 at 2.72, 1 at 3.40 and 1 at 3.43 Å)"}, "shortest_distances_of_other_pairs_Å": {"Lu–Lu": 3.1}, "lowest_mixture_of_other_formulas": [{"formula": "BaLu2O4", "space_group": "Pnma", "share_of_atoms": 0.875, "formation_energy_eV_per_atom": -3.576, "structure_is_from": "the Materials Project"}, {"formula": "BaO", "space_group": "Fm-3m", "share_of_atoms": 0.125, "formation_energy_eV_per_atom": -2.759, "structure_is_from": "the Materials Project"}], "energy_above_that_mixture_meV_per_atom": -12}, "measured": ["Measured: band gap 5.64 eV (powder, diffuse reflectance).", "Measured: volume 16.24 Å³/atom (diffraction)."], "notes_on_the_results": {"notes": ["Through its 6 O, Ba1 shares faces with 3 Ba and 1 Lu, edges with 3 Lu, and corners with 3 Ba (Ba–O–Ba 170°) and 6 Lu. Through its 9 O, Ba2 shares faces with 3 Ba and 4 Lu, edges with 6 Lu, and corners with 9 Ba. Through its 12 O, Ba3 shares faces with 6 Ba and 8 Lu, and corners with 6 Ba and 6 Lu. Through its 6 O, Lu1 shares faces with 4 Ba and 1 Lu, edges with 3 Ba, and corners with 6 Lu (Lu–O–Lu 158 to 167°). Through their 6 O, Lu2 and Lu3 each share faces with 1 Ba and 1 Lu, edges with 3 Ba and 3 Lu, and corners with 6 Ba and 3 Lu (Lu–O–Lu 158°). Through its 6 O, Lu4 shares faces with 7 Ba and 1 Lu, and corners with 6 Lu (Lu–O–Lu 158 to 167°).", "The relaxed crystal is itself among the listed phases, one from the Materials Project, and the Materials Project or the COD lists a sample in its space group.", "No moments survive from a start with parallel spins.", "The band gap is direct, at Γ."]}, "run_times": {"relaxation_and_ground_state": ["r²SCAN single point (16 atoms, 49 k-points, spin-polarised): 18 s on 4 vCPUs (AMD EPYC).", "r²SCAN single point (16 atoms, 196 k-points): 14 s on 16 vCPUs (AMD EPYC).", "r²SCAN relaxation (16 atoms, 49 k-points, 5 steps): 12 s on 16 vCPUs (AMD EPYC).", "r²SCAN single point with band energies (16 atoms, 49 k-points, bands at 50 k-points): 15 s on 16 vCPUs (AMD EPYC).", "r²SCAN single point with band energies (16 atoms, 49 k-points, bands at 3 k-points): 9 s on 4 vCPUs (AMD EPYC).", "Together these used 13 vCPU-minutes."]}}